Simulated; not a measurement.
{"formula": "Cu2GaAlS4", "space_group": "I-4", "property": "surface energy and band edges", "of": {"face": "(1 1 0)", "terminations": ["CuGaS2, with CuAlS2 at 1.88 Å beneath it as cut", "CuAlS2, with CuGaS2 at 1.88 Å beneath it as cut"]}, "method": {"name": "r²SCAN on a slab, with HSE06 for the band edges that are marked so", "program": "dft", "known_error": "In our tests on ten faces, ionisation energies were on average 0.4 eV off in HSE06 and 0.8 in r²SCAN, and up to 1.1 and 1.7 too low (MgO), and seven faces' affinities 0.3 and 0.4 eV off on average, and up to 0.9 and 1.2; the surface energy is untested."}, "notes": ["The cut breaks 5.1 Cu–S (2.30 Å), 2.5 Al–S (2.27 Å) and 2.5 Ga–S (2.29 Å) bonds per nm², for the two new faces together.", "The slab's two sides differ, so its energy and stress are their means, and any pair of numbers is in the order of the terminations.", "The slab is bare and stoichiometric. A learned potential (PET-OMat) chose its cut and starting positions, from which r²SCAN relaxed it, with its middle held. A reconstruction may have been missed.", "The remaining notes are on the crystal's structure and ground state.", "r²SCAN puts Cu's and Ag's filled d levels too high, so such a compound's gap is typically 0.6 to 1.1 eV too narrow, and can close."], "structure": {"cell": {"a": 5.308, "c": 10.49}, "sites": [["Cu", "2a", 0, 0, 0], ["Cu", "2c", 0, 0.5, 0.25], ["Ga", "2b", 0, 0, 0.5], ["Al", "2d", 0, 0.5, 0.75], ["S", "8g", 0.2466, 0.2521, 0.626]], "relaxed_in": "r²SCAN", "starting_structure": "a calculated one from the Materials Project", "slab": {"atoms": 40, "thickness_A": 18.8, "surface_cell": {"a": 6.45, "b": 6.45, "gamma": 108.8}}}, "values": {"mean_surface_energy_J_per_m2": 0.59, "ionisation_energy_eV": [5.45, 5.5], "electron_affinity_eV": [3.74, 3.8], "ionisation_energy_hse06_eV": [6.15, 6.22], "electron_affinity_hse06_eV": [3.54, 3.61], "mean_tensile_surface_stress_averaged_over_directions_N_per_m": 0.4, "outer_atoms_move_out_from_slab_middle_A": [{"S": {"least": 0.01, "greatest": 0.31}, "Ga": -0.51, "Cu": -0.5}, {"S": {"least": 0.0, "greatest": 0.34}, "Al": -0.56, "Cu": -0.51}]}, "ground_state": {"method": "r²SCAN", "program": "dft", "energy_above_hull_meV_per_atom": 1, "magnetic_order": "none"}, "run_times": {"this_property": ["The learned potential PET-OMat, first guess at the structure, which DFT may not use (8 atoms): 7 s on 4 vCPUs (AMD EPYC).", "The learned potential PET-OMat, screening and relaxations of candidate slabs, 3 runs (at most 128 atoms): from 32 s (1 face) to 3.8 min (14 faces) on 16 vCPUs (AMD EPYC), summing to 5.2 min.", "r²SCAN single point, 15 runs: from 11 s (48 atoms, 3 k-points, cell with vacuum) to 3.1 min (72 atoms, 44 k-points, cell with vacuum) on 16 vCPUs (AMD EPYC), summing to 9.2 min.", "r²SCAN single point, 6 runs: from 11 s (8 atoms, 112 k-points) to 19 s (24 atoms, 6 k-points, cell with vacuum) on 4 vCPUs (AMD EPYC), summing to 91 s.", "r²SCAN relaxation in a fixed cell, 8 runs (cell with vacuum): from 17 s (24 atoms, 12 k-points, 5 steps) to 77 s (72 atoms, 8 k-points, 7 steps) on 16 vCPUs (AMD EPYC), summing to 4.4 min.", "r²SCAN single point with band energies, 4 runs (cell with vacuum): from 47 s (40 atoms, 16 k-points, bands at 29 k-points) to 3.2 min (72 atoms, 8 k-points, bands at 22 k-points) on 16 vCPUs (AMD EPYC), summing to 5.8 min.", "r²SCAN single point with band energies, 2 runs (8 atoms, bands at 1 k-point): 7 s (75 k-points) and 7 s (4×4×4 k-mesh) on 4 vCPUs (AMD EPYC).", "HSE06 single point with band energies (8 atoms, 75 k-points, bands at 1 k-point): 16 s on 16 vCPUs (AMD EPYC).", "HSE06 single point, 4 runs (cell with vacuum): from 2.8 min (24 atoms, 4 k-points) to 6.4 min (48 atoms, 3 k-points) on 16 vCPUs (AMD EPYC), summing to 16 min.", "Together these used 11 vCPU-hours.", "These runs were for 4 cuts of its faces together."]}}